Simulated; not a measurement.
{"formula": "GdAlO3", "space_group": "Pnma", "property": "relaxed structure and ground state", "method": {"name": "vdW-DF-cx", "program": "VASP 6.6.1", "in_general": "The crystal is relaxed with density functional theory in VASP, a plane-wave PAW code, using vdW-DF-cx, a nonlocal van der Waals functional, with spin. DFT starts from a learned potential's guess (PET-MAD or PET-OMat) where that lies near the starting structure, and from the starting structure too where the guess goes far. A few collinear magnetic orders are tried wherever a moment survives, and the relaxation keeps the starting symmetry unless such an order lowers it. All this is at 0 K, for perfectly ordered crystals, without zero-point energy, spin–orbit coupling or a Hubbard U. VASP gives the energies, forces and stresses, and our own optimiser moves the atoms and the cell, with the stress corrected for the finite cutoff."}, "structure": {"cell": {"a": 5.315, "b": 7.446, "c": 5.245}, "sites": [["Gd", "4c", 0.0418, 0.25, 0.4904], ["Al", "4a", 0, 0, 0], ["O", "4c", 0.484, 0.25, 0.5765], ["O", "8d", 0.213, 0.5407, 0.7132]], "relaxed_in": "vdW-DF-cx", "starting_structure": "a measured one from the Crystallography Open Database", "before_relaxation": {"space_group": "Pnma", "cell": {"a": 5.305, "b": 7.449, "c": 5.254}, "sites": [["Gd", "4c", 0.0378, 0.25, 0.4919], ["Al", "4a", 0, 0, 0], ["O", "4c", 0.4861, 0.25, 0.5721], ["O", "8d", 0.215, 0.5382, 0.7153]]}}, "values": {"volume_Å3_per_atom": 10.38, "density_g_per_cm3": 7.43, "formation_energy_eV_per_atom": -3.467, "band_gap_eV": 3.38, "least_direct_gap_eV": 3.39, "magnetic_order": "antiferromagnetic", "net_spin_moment_μB_per_formula_unit": 0.0, "largest_atomic_spin_moment_μB": 6.8}, "measured": ["Measured at 295 K: a = 5.305 Å, b = 7.449 Å and c = 5.254 Å (Acta Crystallographica C, 2004; COD 2014561). The relaxed volume is the same. In the measured cell, the relaxed fractional coordinates put every atom within 0.03 Å of its measured place."], "notes_on_the_results": {"notes": ["Relaxed GdAlO₃: space group Pnma, 20 atoms in the primitive cell, 10.38 Å³ per atom, 7.43 g/cm³", "Neighbours: Gd has 10 O (8 at 2.29 to 2.62 and 2 at 2.99 to 3.00 Å) [2 more O at 3.19 Å]. Al has 6 O (4 at 1.91 and 2 at 1.92 Å) [AlO₆ octahedron]. O1 has 2 Al at 1.91 Å (155° apart) and 4 Gd (2 at 2.29 to 2.39 and 2 at 2.99 to 3.00 Å). O2 has 2 Al at 1.91 and 1.92 Å (155° apart) and 3 Gd (1 at 2.32, 1 at 2.50 and 1 at 2.62 Å). The shortest Gd–Al distance is 3.07 Å, Gd–Gd 3.66 Å and Al–Al 3.72 Å.", "Formation energy: −3.467 eV per atom, from hcp Gd (space group P6_3/mmc, antiferromagnetic in vdW-DF-cx, unlike the real metal), fcc Al (space group Fm-3m) and O₂ molecules.", "Magnetism: antiferromagnetic, with no net moment. Spins are opposed in all of the Gd–Gd pairs at 3.66 Å and in all at 3.75 Å. The spins form alternating (110) layers, 2.2 Å apart. The pairs that O bridges at over 140° are Gd–O–Gd at 5.06 to 5.32 Å (160 to 166°), all parallel. The moments within atomic spheres, whose radii are about 0.4 of each atom's shortest bond and so grow with it, are Gd ±6.80 μB.", "This is the lowest state found from 13 collinear starts. On the structure relaxed from parallel spins, rougher runs with fewer k-points give the states these energies in meV per Gd, by the share of Gd–Gd pairs that are opposed: this order (all at 3.66 Å, all at 3.75 Å, none at 5.06 Å, none at 5.24 Å and none at 5.32 Å), −3.8; all at 3.66 Å, half at 3.75 Å, half at 5.06 Å, none at 5.24 Å and none at 5.32 Å, −3.2; half at 3.66 Å, all at 3.75 Å, half at 5.06 Å, all at 5.24 Å and all at 5.32 Å, −3.2; all at 3.66 Å, half at 3.75 Å, half at 5.06 Å, all at 5.24 Å and none at 5.32 Å, −3.2; parallel, 0. With the full k-points, and relaxed only where that promised a gain, this state lies 3.8 meV per Gd below parallel spins. This order promised next to none, so its structure is the one to which the parallel start relaxed. The list leaves out further states, from −3.0 up.", "Band gap (vdW-DF-cx): 3.38 eV, indirect, from Γ to the zone-boundary point k = (0.5, 0, 0). The least direct gap is 3.39 eV, at Γ. Here k is in the reciprocal axes of the conventional cell."]}, "run_times": {"this_calculation": ["VASP, vdW-DF-cx single point, 19 runs (spin-polarised): from 60 s (20 atoms, 24 k-points, light settings) to 6.8 min (40 atoms, 16 k-points, light settings) on 32 vCPUs, summing to 55 min.", "The learned potential PET-OMat, finite-difference Hessian to precondition DFT's relaxation (20 atoms): 12 s on 4 vCPUs (AMD EPYC).", "VASP, vdW-DF-cx relaxation (20 atoms, 24 k-points, spin-polarised, 3 steps): 3.4 min on 32 vCPUs (Intel Xeon).", "VASP, vdW-DF-cx single point with band energies (20 atoms, 96 k-points, bands at 109 k-points, spin-polarised): 8.6 min on 32 vCPUs (AMD EPYC).", "Together these used 36 vCPU-hours."]}}